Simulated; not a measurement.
{"formula": "RbFeO2", "space_group": "Pbca", "property": "effective masses", "method": {"name": "r²SCAN+U without spin–orbit coupling or phonons, as the bare bands' conductivity masses, averaged over each edge's carriers at 300 K", "program": "The DFT code and BoltzTraP2 26.3.1"}, "notes": ["A carrier's mass is the harmonic mean over directions.", "The distance to the next band is the least at one k-point, among the states within 0.1 eV of the edge.", "The moments are held in their order, which a real crystal may have lost at 300 K. Another order, even of nearly the same energy, can halve or double a heavy mass.", "Values are capped at 50 mₑ. A heavier mass is only rough, and the interpolation's noise can make it far too light.", "These masses can depend strongly on the U, and with the same U two codes differed by a quarter in one of our tests. Real carriers in such a crystal may hop as small polarons, which are left out.", "Coordinates of k are in the reciprocal axes of the conventional cell.", "The remaining notes are on the crystal's structure and ground state.", "In our tests on oxides, the gap in r²SCAN with a U missed measured ones by 0.5 eV on average, and was about as often too wide as too narrow.", "r²SCAN+U can choose the wrong magnetic order, or give one to a crystal that really has none."], "caution": "Some of these results are doubtful; see the notes after them.", "values": {"electron_mass_mₑ": "over 50", "electron_masses_by_direction_mₑ": {"along a": 33, "along c": "over 50", "along b": "over 50"}, "electron_density_of_states_mass_mₑ": 30, "effective_density_of_conduction_states_at_300_K_per_cm3": 4.1e+21, "conduction_bottom_at": "near k = (0.33, 0.5, 0.32)", "distance_to_the_next_conduction_band_of_its_spin_eV": 0.0, "hole_mass_mₑ": 18, "hole_masses_by_direction_mₑ": {"along c": 12, "along a": 16, "along b": "over 50"}, "hole_density_of_states_mass_mₑ": 20, "effective_density_of_valence_states_at_300_K_per_cm3": 2.2e+21, "valence_top_at": "zone-boundary point k = (0.5, 0, 0)", "distance_to_the_next_valence_band_of_its_spin_eV": 0.0}, "structure": {"cell": {"a": 5.713, "b": 11.489, "c": 16.424}, "sites": [["Rb", "8c", 0.1942, 0.2384, 0.1857], ["Rb", "8c", 0.247, 0.0131, 0.5628], ["Fe", "8c", 0.2113, 0.2387, 0.4366], ["Fe", "8c", 0.2448, 0.0062, 0.8116], ["O", "8c", 0.0536, 0.52, 0.2212], ["O", "8c", 0.0854, 0.7123, 0.0191], ["O", "8c", 0.1742, 0.5971, 0.3962], ["O", "8c", 0.1953, 0.1577, 0.8493]], "relaxed_in": "r²SCAN+U (U = 2.5 eV on Fe)", "starting_structure": "a measured one from the Crystallography Open Database"}, "ground_state": {"method": "r²SCAN+U", "program": "dft", "energy_above_hull_meV_per_atom": 0, "magnetic_order": "antiferromagnetic"}, "notes_on_the_results": {"notes": ["The conduction band comes within 0.02 eV of its bottom at the zone-boundary point k = (0.5, 0, 0) too.", "Electrons, whose edge lies at a point near k = (0.33, 0.5, 0.32): 32.6 mₑ along a, 73 along c and 200 along b, with a harmonic mean of 61. Their band comes within 0.02 eV of that edge at the zone-boundary point k = (0.5, 0, 0), where the gap counts as direct. Their density-of-states mass, with all bands and valleys, is 30.0 mₑ. At the edge's own wavevector, the next band of its spin lies 0.01 eV higher. Among the states within 0.1 eV of the edge, that vertical distance falls to zero.", "Holes, whose edge lies at the zone-boundary point k = (0.5, 0, 0): 12.0 mₑ along c, 15.6 along a and 59 along b, with a harmonic mean of 18.3. Their density-of-states mass, with all bands and valleys, is 19.6 mₑ. At the edge's own wavevector, the next band of its spin lies 0.01 eV lower. Among the states within 0.1 eV of the edge, that vertical distance falls to zero.", "The interpolation failed our checks on a uniform k-mesh of 48 points, so these masses are from one of 144, with any finer points near the band edges."], "on_the_method": {"known_error": "We have no test on magnets or on bands as narrow as its electrons' and holes', whose masses depend strongly on the functional and the U, and whose real carriers often hop as small polarons."}}, "run_times": {"this_property": ["r²SCAN+U single point with band energies, 23 runs (64 atoms, 40 k-points, spin-polarised): from 61 s (bands at 4 k-points) to 26 min (bands at 160 k-points) on 16 vCPUs, summing to 4.5 h.", "BoltzTraP2, band interpolation and Boltzmann transport, 2 runs (64 atoms, 100 bands): 19 s (196 irreducible k-points) and 69 s (1,145 irreducible k-points) on 4 vCPUs (AMD EPYC).", "Together these used 73 vCPU-hours."]}}